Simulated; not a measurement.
{"formula": "Y2O2(CN2)", "space_group": "P-3m1", "property": "refractive index and optical absorption", "method": {"name": "r²SCAN by independent particles, moved to HSE06's gap, without excitons, local fields, phonons or spin–orbit coupling", "program": "dft", "known_error": "In our tests on 54 crystals with direct gaps over 1.2 eV, it missed the refractive index measured below the gap by 3% on average, while Abbe numbers were about a quarter too high, and absorption near the edge was often only half the measured."}, "notes": ["Local fields, which are strong in a molecule or a molecular ion, would lower the index most along its bonds, and can halve the birefringence, though they hardly changed a carbonate's.", "The remaining notes are on the crystal's structure and ground state.", "The gap in r²SCAN is typically 20 to 30% too narrow, by our tests."], "structure": {"cell": {"a": 3.708, "c": 8.18}, "sites": [["Y", "2d", "1/3", "2/3", 0.3226], ["C", "1a", 0, 0, 0], ["O", "2d", "1/3", "2/3", 0.6033], ["N", "2c", 0, 0, 0.15]], "relaxed_in": "r²SCAN", "starting_structure": "a calculated one from the Materials Project"}, "values": {"refractive_index_at_long_wavelengths": 1.94, "electronic_permittivity": 3.77, "refractive_index_at_589_nm": 1.98, "refractive_index_at_589_nm_by_polarisation": {"across c": 1.86, "along c": 2.2}, "birefringence_at_long_wavelengths": 0.319, "birefringence_at_589_nm": 0.349, "abbe_number": 37, "onset_of_direct_absorption_at_1_per_μm_eV": 5.95, "onset_above_band_gap_eV": 0.74, "onset_of_direct_absorption_at_10_per_μm_eV": 6.27, "direct_absorption_at_589_nm_per_μm": 0, "efficiency_of_an_ideal_solar_cell_0.5_μm_thick_by_direct_absorption_percent": 0.0}, "ground_state": {"method": "r²SCAN", "program": "dft", "energy_above_hull_meV_per_atom": 0, "magnetic_order": "none"}, "notes_on_the_results": {"notes": ["Every transition is moved up by 0.83 eV, which makes the least direct gap 5.21 eV, as in HSE06. That is also its band gap, to within 0.02 eV.", "The transition across r²SCAN's least direct gap, at Γ, is forbidden or nearly so: its Kane energy 2|p|²/m is under 0.01 eV. The first transition at that point whose mean Kane energy is 1 eV or more lies 2.14 eV higher.", "Direct absorption that is under 1 per μm, but can still matter in a thick piece, begins at the least direct gap of 5.21 eV.", "Some polarisation reaches 1 per μm at 5.91 eV, and at 6.02 eV all of them do, a spread of 0.11 eV. By axis, it is first reached at 6.02 eV across c and 5.91 eV along c.", "Up to 12 eV, the mean ε₂, smoothed, has peaks of 6.9 at 7.4 eV, 6.5 at 8.4 eV, 4.6 at 10.2 eV and 4.3 at 11.2 eV.", "The onsets share the error of HSE06's gap. In our tests on crystals other than halides to which it gave 4 to 6 eV, HSE06 missed 14 measured band gaps by 0.4 eV on average, nearly always too narrow, and 28 edges of absorption by as much, either way."]}, "run_times": {"this_property": ["HSE06 single point with band energies (7 atoms, 75 k-points, bands at 2 k-points): 16 s on 16 vCPUs (AMD EPYC).", "r²SCAN single point with independent-particle optics, 2 runs (7 atoms, 243 k-points): 4 s (1 k-point for the optics, 23 empty bands) and 5.7 min (32 empty bands) on 4 vCPUs (Intel Xeon).", "Together these used 27 vCPU-minutes."]}}